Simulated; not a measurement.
{"formula": "Cu7AlSe8", "space_group": "C2", "property": "relaxed structure and formation energy", "method": {"name": "r²SCAN", "program": "dft", "known_error": "On compounds other than oxides and halides in our tests, it missed measured formation enthalpies by 0.06 eV per atom and volumes by 1.6% on average. Its competing phases and elements may have used any of our builds. Put on one zero, their energies agreed within 0.13 meV per atom in nine of ten, but about one magnetic run in fifty ended in another state."}, "notes": ["A learned potential took the relaxation's first steps, and DFT finished it. No distortion of lower symmetry was looked for, except any that an order of spins or orbitals brings, so the crystal may be unstable against one.", "The hull is built from a list of measured and predicted phases of these elements, in the same method. Most of those were relaxed by a learned potential and then loosely by DFT, which in a few left the potential's cell as it was.", "In our tests the cohesive energies of 22 transition metals missed by 0.4 eV per atom on average, and a compound carries its elements' errors in proportion.", "The states at the Fermi level are averaged over about 0.1 eV.", "A label such as Cu1 counts that element's sites, in the structure's order.", "The formation energy is relative to fcc Cu, fcc Al and trigonal Se.", "Our list of phases has no other structure of this formula, so none was compared."], "structure": {"cell": {"a": 12.299, "b": 5.445, "c": 10.95, "beta": 116.42}, "sites": [["Cu", "2a", 0, 0, 0], ["Cu", "4c", -0.0007, 0.5099, 0.2474], ["Cu", "4c", 0.2484, 0.0234, 0.3729], ["Cu", "4c", 0.2498, 0.4975, 0.1249], ["Al", "2b", 0, 0.0145, 0.5], ["Se", "4c", 0.1207, 0.2583, 0.1832], ["Se", "4c", 0.1266, 0.755, 0.9402], ["Se", "4c", 0.1287, 0.2631, 0.6912], ["Se", "4c", 0.1253, 0.7621, 0.4347]], "relaxed_in": "r²SCAN", "before_relaxation": {"source": "a guess, made by putting other elements into another crystal's structure, and relaxing or resizing it with learned potentials", "space_group": "C2", "cell": {"a": 12.226, "b": 5.477, "c": 10.947, "beta": 116.57}, "sites": [["Cu", "2a", 0, 0, 0], ["Cu", "4c", 0.0007, 0.5032, 0.2471], ["Cu", "4c", 0.249, 0.0117, 0.3713], ["Cu", "4c", 0.25, 0.4957, 0.1223], ["Al", "2b", 0, 0.0045, 0.5], ["Se", "4c", 0.1236, 0.2537, 0.1835], ["Se", "4c", 0.1244, 0.7499, 0.939], ["Se", "4c", 0.1261, 0.2544, 0.691], ["Se", "4c", 0.1264, 0.7541, 0.4361]]}}, "values": {"formation_energy_eV_per_atom": -0.335, "energy_above_hull_meV_per_atom": 7, "cohesive_energy_eV_per_atom": 3.53, "band_gap_eV": 0.0, "states_at_fermi_level_per_eV_per_atom": 0.69, "unenhanced_sommerfeld_coefficient_mJ_per_K2_per_mol_of_atoms": 1.62, "density_g_per_cm3": 5.58, "volume_Å3_per_atom": 20.52, "magnetic_order": "none", "dimensions_of_bonding": 3, "is_polar": true, "nearest_neighbours_Å": {"Cu–Se": 2.35, "Al–Se": 2.4}, "neighbours": {"Cu1, Cu2, Cu3 and Cu4": "4 Se at 2.35 to 2.39 Å [CuSe₄ tetrahedron, angles 106 to 114°]", "Al": "4 Se at 2.40 Å [AlSe₄ tetrahedron]", "Se1 and Se2": "4 Cu at 2.35 to 2.37 Å", "Se3 and Se4": "3 Cu at 2.37 to 2.39 Å and 1 Al at 2.40 Å"}, "shortest_distances_of_other_pairs_Å": {"Cu–Cu": 3.75, "Cu–Al": 3.85}, "lowest_mixture_of_other_formulas": [{"formula": "CuSe", "space_group": "P-3m1", "share_of_atoms": 0.625, "formation_energy_eV_per_atom": -0.203, "structure_is_from": "our own calculations"}, {"formula": "Cu2AlSe3", "space_group": "Cc", "share_of_atoms": 0.375, "formation_energy_eV_per_atom": -0.573, "structure_is_from": "OQMD"}], "energy_above_that_mixture_meV_per_atom": 7}, "notes_on_the_results": {"notes": ["Through its 4 Se, each Cu shares corners with 9 to 12 Cu (Cu–Se–Cu 106 to 112°) and 0 to 3 Al. Through its 4 Se, Al shares corners with 12 Cu.", "The relaxed crystal is itself among the listed phases, one built by analogy with a form of Cu₄In₃AlSe₈.", "No lower state came from starting with parallel or opposed spins."]}, "run_times": {"relaxation_and_ground_state": ["The learned potential PET-MAD, first guess at the structure, which DFT may not use (16 atoms): 13 s on 4 vCPUs (AMD EPYC).", "r²SCAN single point (16 atoms, 30 k-points, spin-polarised): 34 s on 4 vCPUs (AMD EPYC).", "r²SCAN single point, 13 runs: from 12 s (16 atoms, 120 k-points, light settings) to 74 s (16 atoms, 720 k-points) on 16 vCPUs (AMD EPYC), summing to 6.0 min.", "r²SCAN relaxation (16 atoms, 120 k-points, 4 steps): 28 s on 16 vCPUs (AMD EPYC).", "r²SCAN single point with band energies (16 atoms, 144 k-points, bands at 222 k-points): 51 s on 16 vCPUs (AMD EPYC).", "Together these used 2.0 vCPU-hours."]}}